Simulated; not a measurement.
{"formula": "La3Mg2Ag3", "space_group": "P6_3/mcm", "property": "optical response and colour of a metal", "method": {"name": "r²SCAN", "program": "dft", "known_error": "In our tests on 21 metals, its reflectance near 633 nm missed the measured one by 4 percentage points in the median, but by 19 to 28 in copper, TiN and AuAl₂, and in an earlier test by 38 in VN."}, "notes": ["The spectrum is that of independent particles, without local fields or spin–orbit coupling. The free electrons' damping isn't calculated, but taken as 0.1 eV. The transitions between bands are smeared by 0.1 eV, and their lifetimes, which would smooth peaks and dips, are left out.", "A reflectance is a flat surface's at normal incidence, and the colour is that of its mirror reflection in daylight. They and ε are means over polarisations. The film is free-standing and has that mean ε, and the sunlight is AM1.5G. The sphere is far smaller than the wavelength, and a value for a range is a mean over photon energy.", "r²SCAN puts the filled d bands of Ag too high, so any transitions from them begin too low, in a true metal by some tenths of an eV. r²SCAN misplaces the f levels of La, so the transitions from or to them are unreliable.", "The lowest plasmon is taken as the first energy at which ε₁ rises through zero with an ε₂ under 2, or under 5 if that zero is sharp. The strongest peak of energy loss can lie far higher. Over 8 eV ε₁ often grazes zero, so the plasmon can be many eV wide, and another zero could have counted. Its energy hasn't been tested against measurement."], "structure": {"cell": {"a": 8.996, "c": 6.064}, "sites": [["La", "6g", 0.2629, 0, 0.25], ["Mg", "4d", "1/3", "2/3", 0], ["Ag", "6g", 0.5979, 0, 0.25]], "relaxed_in": "r²SCAN", "starting_structure": "a calculated one from the Alexandria database"}, "values": {"unscreened_plasma_energy_of_free_electrons_eV": 2.47, "least_unscreened_plasma_energy_over_polarisations_eV": 2.13, "polarisation_of_plasmon_and_onset": "along c", "lowest_plasmon_eV": 10.06, "interband_onset_eV": null, "reflectance_percent": {"450 nm": 53, "550 nm": 60, "633 nm": 66, "650 nm": 66}, "permittivity_at_633_nm": {"ε1": -11, "ε2": 16}, "interband_ε2": {"0.5 eV": 85, "0.75 eV": 57, "1 eV": 37, "1.25 eV": 30, "1.5 eV": 27, "2 eV": 15, "3 eV": 8.4, "5 eV": 5.1}, "plasmonic_quality_−ε1/ε2_at_633_nm": 0.68, "colour_CIELAB": {"L*": 82, "a*": 3, "b*": 7, "C*": 8}, "sunlight_absorbed_by_an_opaque_piece_percent": 37, "daylight_through_a_10_nm_film_percent": 34, "width_of_hyperbolic_range_eV": 0.0, "absorption_of_a_small_sphere_in_water_um2_per_um3": {"400 to 700 nm": 24, "700 to 1350 nm": 4.9}, "mean_interband_ε2_from_800_to_2500_nm": 43}, "ground_state": {"method": "r²SCAN", "program": "dft", "energy_above_hull_meV_per_atom": 29, "magnetic_order": "none"}, "notes_on_the_results": {"notes": ["The free electrons' plasma energy is 2.47 eV (2.1 across c and 3.0 along c). The plasmon is given for light polarised along c, where the crystal conducts best. That polarisation's ε₁ first rises through zero at 0.63 eV, but with an ε₂ of 59 that is too damped to count as a plasmon. The lowest zero that is sharp, or has little loss, is the plasmon at 10.06 eV.", "For light polarised along c, the ε₂ of the transitions between bands is already over 1 at 0.3 eV, the lowest energy that is looked at, so no onset is given. A clear window, in which it stays under 1 just above the plasmon, is looked for only where the plasmon lies under 5 eV.", "At 633 nm, depending on the polarisation, it reflects 64% across c and 70% along c, a contrast of 6 points.", "The absorption of a small sphere of it in water has no strong, clear peak between 0.5 and 5 eV, but rises to 74 μm² per μm³ by 5 eV. The sphere's plasmon needs ε₁ near −3.5 and a small ε₂.", "From 0.64 eV to 0.73 eV, ε₁ is negative for one polarisation and positive for another, and that is the widest of several such stretches. But to count as hyperbolic it has to be larger in size than ε₂ in both, and no such range is 0.05 eV wide. Within that stretch it comes nearest at 0.68 eV, where ε is −24 + 60i across c and 4.1 + 64i along c."]}, "run_times": {"this_property": ["r²SCAN single point with independent-particle optics (16 atoms, 175 k-points, 301 bands, k·p interpolation between the k-points): 6.6 min on 4 vCPUs (Intel Xeon)."]}}